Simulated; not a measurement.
{"formula": "Cu2InSe2S", "space_group": "Cc", "property": "orbital make-up of the electronic states", "method": {"name": "r²SCAN, with Löwdin's projections of the states", "program": "our DFT code", "known_error": "In our tests on 61 crystals, our DFT code and VASP agreed within 0.05 eV on a centre and 1 point on a share nine times in ten, but another choice of orbitals often changes a share by 10 to 60% of itself, and typically moves a centre by 0.1 eV, or by 0.3 for an early metal's d and 0.7 for a metal's p."}, "notes": ["Our DFT code projects the states on free atoms' orbitals, made orthogonal by Löwdin's method, and our own script averages over energy, so counts and shares are approximate.", "A shell's centre is the mean energy of the middle 80% of its filled states, over all its element's atoms, and its marks are the means around their 10% and 90% points. Its count includes its share of the bonds, so a formally empty shell has one too.", "Energies are from the Fermi level, and states are counted down to −12 eV, or −17 for In 5s, In 5p, Se 4p and S 3p. A shell may have gaps between its marks, so its centre is a mean and needn't be a level. Weight in a distant band can pull a mark far out, and the centre too.", "Densities of states are of both spins, and are converged to about 5%, except beside narrow peaks and in dips. Those at the Fermi level are averaged over about 0.1 eV, so beside a steep edge they take in its tail.", "The rest of the states lies in shells that aren't named, such as most elements' outer s, or in no orbital, as between the atoms. Most metals' empty p shells aren't projected on, so their neighbours' counts and shares take in part of that weight.", "These states are calculated without spin–orbit coupling, which would split In 5p and Se 4p."], "structure": {"cell": {"a": 6.89, "b": 11.831, "c": 6.841, "beta": 109.96}, "sites": [["Cu", "4a", 0, 0.0729, 0], ["Cu", "4a", 0.02, 0.2365, 0.5225], ["In", "4a", 0.0328, 0.4084, 0.0278], ["Se", "4a", 0.3768, 0.0943, 0.122], ["Se", "4a", 0.3842, 0.2681, 0.6501], ["S", "4a", 0.4153, 0.4188, 0.1504]], "relaxed_in": "r²SCAN", "starting_structure": "a calculated one from the Open Quantum Materials Database"}, "values": {"filled_shells": {"Cu 3d": {"electrons_per_atom": 9.6, "centre_eV": -2.17, "lower_mark_eV": -3.8, "upper_mark_eV": -0.9}, "In 5s": {"electrons_per_atom": 1.0, "centre_eV": -6.42, "lower_mark_eV": -13.0, "upper_mark_eV": -2.6}, "In 5p": {"electrons_per_atom": 1.6, "centre_eV": null, "lower_mark_eV": null, "upper_mark_eV": -1.3}, "Se 4p": {"electrons_per_atom": 4.7, "centre_eV": -3.24, "lower_mark_eV": -5.5, "upper_mark_eV": -0.7}, "S 3p": {"electrons_per_atom": 4.8, "centre_eV": -3.71, "lower_mark_eV": -5.6, "upper_mark_eV": -0.7}}, "states_at_the_fermi_level_per_eV_per_atom": 0.49, "mean_states_per_eV_per_atom_in_ranges_from_the_fermi_level": {"−1.5 to 0 eV": 0.91, "−0.3 to 0 eV": 0.57, "0 to 0.3 eV": 0.42, "0 to 1.5 eV": 0.11}, "shares_at_the_fermi_level_percent": {"Cu 3d": 41, "Se 4p": 35, "S 3p": 18, "In 5p": 2, "the rest": 4}, "states_at_the_fermi_level_per_eV_per_atom_of_its_element": {"Cu 3d": 0.6, "In 5s": 0.012, "In 5p": 0.045, "Se 4p": 0.51, "S 3p": 0.52}}, "ground_state": {"method": "r²SCAN", "program": "our DFT code", "energy_above_hull_meV_per_atom": 2, "magnetic_order": "none"}, "notes_on_the_results": {"notes": ["Part of In 5p lies far down, among the s bands, which pull its lower mark down to −13.4 eV, and can pull its centre too, which comes out at −5.86 eV, so neither is given as a value.", "Within 1.5 eV of the Fermi level the density of states, per eV and atom and averaged over about 0.1 eV, is highest (1.27) at the lower end of that range. Unaveraged, it is under 0.002, as in a gap or a very light band, from about +0.63 to +1.38 eV."]}, "run_times": {"this_property": ["Our DFT code, r²SCAN single point with density of states (12 atoms, 6×6×6 k-mesh, 1,440-point k-mesh for the density of states): 2.2 min on 16 vCPUs (AMD EPYC)."]}}